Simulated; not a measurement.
{"formula": "Sr3Ir2In3", "space_group": "C2/m", "property": "orbital make-up of the electronic states", "method": {"name": "r²SCAN, with Löwdin's projections of the states", "program": "our DFT code", "known_error": "In our tests on 61 crystals, our DFT code and VASP agreed within 0.05 eV on a centre and 1 point on a share nine times in ten, but another choice of orbitals often changes a share by 10 to 60% of itself, and typically moves a centre by 0.1 eV, or by 0.3 for an early metal's d and 0.7 for a metal's p."}, "notes": ["Our DFT code projects the states on free atoms' orbitals, made orthogonal by Löwdin's method, and our own script averages over energy, so counts and shares are approximate.", "A shell's centre is the mean energy of the middle 80% of its filled states, over all its element's atoms, and its marks are the means around their 10% and 90% points. Its count includes its share of the bonds, so a formally empty shell has one too.", "Energies are from the Fermi level, and states are counted down to −12 eV, or −17 for In 5s and In 5p. A shell may have gaps between its marks, so its centre is a mean and needn't be a level. Weight in a distant band can pull a mark far out, and the centre too.", "Densities of states are of both spins, and are converged to about 5%, except beside narrow peaks and in dips. Those at the Fermi level are averaged over about 0.1 eV, so beside a steep edge they take in its tail.", "The rest of the states lies in shells that aren't named, such as most elements' outer s, or in no orbital, as between the atoms. Most metals' empty p shells aren't projected on, so their neighbours' counts and shares take in part of that weight.", "The empty d shell of Sr is projected on for the shares, and not for the counts.", "The d shell of Sr is wide enough to take in part of the neighbours' states, so its weight at the Fermi level can be too high.", "These states are calculated without spin–orbit coupling, which would split In 5p and Ir 5d."], "structure": {"cell": {"a": 18.316, "b": 4.462, "c": 5.613, "beta": 98.62}, "sites": [["Sr", "2a", 0, 0, 0], ["Sr", "4i", 0.1609, 0, 0.5564], ["Ir", "4i", 0.2235, 0, 0.0596], ["In", "2d", 0, 0.5, 0.5], ["In", "4i", 0.3636, 0, 0.9433]], "relaxed_in": "r²SCAN", "starting_structure": "a calculated one from the Alexandria database"}, "values": {"filled_shells": {"Ir 5d": {"electrons_per_atom": 8.2, "centre_eV": -2.5, "lower_mark_eV": -4.4, "upper_mark_eV": -0.7}, "In 5s": {"electrons_per_atom": 1.5, "centre_eV": -5.31, "lower_mark_eV": -7.1, "upper_mark_eV": -2.3}, "In 5p": {"electrons_per_atom": 2.5, "centre_eV": -1.79, "lower_mark_eV": -4.6, "upper_mark_eV": -0.4}}, "states_at_the_fermi_level_per_eV_per_atom": 0.42, "mean_states_per_eV_per_atom_in_ranges_from_the_fermi_level": {"−1.5 to 0 eV": 0.71, "−0.3 to 0 eV": 0.49, "0 to 0.3 eV": 0.44, "0 to 1.5 eV": 0.5}, "shares_at_the_fermi_level_percent": {"In 5p": 37, "Ir 5d": 33, "Sr 4d": 20, "In 5s": 3, "the rest": 7}, "states_at_the_fermi_level_per_eV_per_atom_of_its_element": {"Sr 4d": 0.22, "Ir 5d": 0.56, "In 5s": 0.036, "In 5p": 0.41}}, "ground_state": {"method": "r²SCAN", "program": "our DFT code", "energy_above_hull_meV_per_atom": 53, "magnetic_order": "none"}, "notes_on_the_results": {"notes": ["Within 1.5 eV of the Fermi level the density of states, per eV and atom and averaged over about 0.1 eV, is highest (1.10) at −0.70 eV. It stays above half of that from −2.93 to −0.28 eV, which reaches beyond those 1.5 eV. Within 1.5 eV of the Fermi level it is lowest (0.42) at the Fermi level."]}, "run_times": {"this_property": ["Our DFT code, r²SCAN single point with density of states, 2 runs (8 atoms, 448 k-points, 2,700-point k-mesh for the density of states): 50 to 57 s each on 16 vCPUs (AMD EPYC).", "Of these, the runs added for the analysis of the shells (methods run: r²SCAN) used 13 vCPU-minutes.", "Of these, the runs added for the analysis of the Fermi level (methods run: r²SCAN) used 15 vCPU-minutes.", "A calculation may also rest on runs that weren't added for it."]}}